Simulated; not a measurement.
{"formula": "Ag3SeF2", "space_group": "Immm", "property": "surface energy and work function", "of": {"face": "(0 0 1)", "termination": "half a plane of AgSe, with AgF at 2.01 Å beneath it as cut"}, "method": {"name": "r²SCAN on a slab", "program": "dft", "known_error": "In our r²SCAN tests, work functions were 0.2 eV too low on average and up to 0.7 (37 faces of 16 crystals), and five elements' mean surface energies within 21% of measurement; compounds' are untested."}, "notes": ["The surface stress is rough: in our test on one face of a metal, it went from 0.8 to 1.9 N/m with the mesh and the thickness.", "The cut leaves half of one plane on each side, and a face that ends in a whole plane can have very different values.", "The cut breaks 11.1 Ag–F (2.68 Å) and 11.1 Ag–Se (2.62 Å) bonds per nm², for the two new faces together.", "The slab is bare and stoichiometric. A learned potential (PET-OMat) chose its cut and starting positions, from which r²SCAN relaxed it, with its middle held. A reconstruction may have been missed, and no other thickness was tried."], "values": {"surface_energy_J_per_m2": 0.52, "work_function_eV": 5.84, "tensile_surface_stress_averaged_over_directions_N_per_m": 1.0, "outer_atoms_move_out_from_slab_middle_A": {"Se": -0.07, "Ag": -0.32}}, "structure": {"cell": {"a": 3.452, "b": 5.237, "c": 11.125}, "sites": [["Ag", "2a", 0, 0, 0], ["Ag", "4i", 0, 0, 0.3228], ["Se", "2d", 0.5, 0, 0.5], ["F", "4j", 0.5, 0, 0.1841]], "relaxed_in": "r²SCAN", "starting_structure": "a calculated one from the Alexandria database", "slab": {"atoms": 36, "thickness_A": 16.7, "surface_cell": {"a": 5.24, "b": 6.9, "gamma": 90.0}}}, "ground_state": {"method": "r²SCAN", "program": "dft", "energy_above_hull_meV_per_atom": 0, "magnetic_order": "none"}, "run_times": {"this_property": ["The learned potential PET-OMat, first guess at the structure, which DFT may not use (6 atoms): 9 s on 4 vCPUs (AMD EPYC).", "The learned potential PET-OMat, screening and relaxations of candidate slabs, 3 runs (at most 112 atoms): from 2.4 min (1 face) to 14 min (14 faces) on 16 vCPUs (AMD EPYC), summing to 19 min.", "r²SCAN relaxation in a fixed cell, 4 runs (cell with vacuum): from 30 s (18 atoms, 66 k-points, 6 steps) to 64 s (36 atoms, 36 k-points, 6 steps) on 16 vCPUs (AMD EPYC), summing to 3.2 min.", "r²SCAN single point, 8 runs: from 18 s (6 atoms, 2,016 k-points) to 2.1 min (36 atoms, 72 k-points, cell with vacuum) on 16 vCPUs, summing to 7.3 min.", "Together these used 7.9 vCPU-hours.", "These runs were for 4 cuts of its faces together."]}}